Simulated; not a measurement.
{"formula": "Ni15PdAl4", "space_group": "P4/mmm", "property": "magnetic ground state among collinear orders", "method": {"name": "r²SCAN", "program": "dft", "known_error": "On metals of V to Ni other than oxides and halides in our tests, it told rightly whether a magnet has a net moment or is an antiferromagnet in 82 of 96, made strong magnets' net moments 14% too large on average, and gave moments to 13 of 22 that have no magnetic order. Its competing phases and elements may have used any of our builds. Put on one zero, their energies agreed within 0.13 meV per atom in nine of ten, but about one magnetic run in fifty ended in another state."}, "notes": ["The moments are spins alone, and a site's is that within a sphere whose radius is about 0.4 of its atom's shortest bond.", "A label such as Ni1 counts that element's sites, in the structure's order.", "Moments that are too large can reverse the polarisation's sign, as they do in iron.", "In our tests r²SCAN made most magnetic metals' net moments too large, a few by over half. A weak moment can be several times too large, and even a large one may not be real."], "caution": "Some of these results are doubtful; see the notes after them.", "values": {"magnetic_order": "ferromagnetic", "kind_of_order_is_decided_in_this_method": true, "net_moment_μB_per_formula_unit": 6.12, "magnetisation_T": 0.32, "site_moments_μB": {"Ni1": 0.71, "Ni2": 0.35, "Ni3": 0.44, "Ni4": 0.37, "Ni5": 0.6, "Ni6": 0.35, "Pd": 0.25, "Al1": -0.03, "Al2": -0.03}, "spin_polarisation_at_fermi_level_percent": -50, "list_of_orders": [{"order": "parallel spins", "energy_meV_per_magnetic_atom": 0}, {"order": "spins opposed in none of the Ni5–Ni5 pairs at 2.51 Å, all of the Ni3–Ni4 pairs at 3.50 Å and none of the Ni5–Ni5 pairs at 3.69 Å (0.4 to 0.8 μB on only 73% of the Ni)", "energy_meV_per_magnetic_atom": 14.5}, {"order": "spins opposed in half of the Ni5–Ni5 pairs at 2.51 Å and all at 3.69 Å (0.3 μB on only 1/3 of the Ni and no moment on Pd)", "energy_meV_per_magnetic_atom": 50}]}, "structure": {"cell": {"a": 3.547, "c": 17.68}, "sites": [["Ni", "1a", 0, 0, 0], ["Ni", "2e", 0, 0.5, 0.5], ["Ni", "2g", 0, 0, 0.2028], ["Ni", "2g", 0, 0, 0.4009], ["Ni", "4i", 0, 0.5, 0.1043], ["Ni", "4i", 0, 0.5, 0.3019], ["Pd", "1c", 0.5, 0.5, 0], ["Al", "2h", 0.5, 0.5, 0.2035], ["Al", "2h", 0.5, 0.5, 0.4013]], "relaxed_in": "r²SCAN", "starting_structure": "a calculated one from the Alexandria database"}, "ground_state": {"method": "r²SCAN", "program": "dft", "energy_above_hull_meV_per_atom": 39}, "notes_on_the_results": {"notes": ["By their coarse meshes of k-points, the list's energies can be several meV off.", "The polarisation is averaged over about 0.1 eV, and is negative since it favours the minority spin.", "This is the lowest state found from 48 collinear starts. The list's distances and energies, per magnetic atom, are from rougher runs with fewer k-points, on the structure relaxed from parallel spins. With the two compared states relaxed and with the full k-points, the best other state lies 14.8 meV per magnetic atom higher. The list leaves out further states, from +52 up. The atoms that count as magnetic here are 3/5 of the Ni."]}}